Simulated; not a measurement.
{"material": "amorphous SiO₂/largely crystalline HfO₂ with an oxide layer of 75% Al and 25% Hg", "family": "dipole layers between amorphous silica and largely crystalline hafnia", "design": {"dopant": "Al", "codopant": "Hg", "share": 25}, "added_cations_1e14_per_cm2": {"Al": 5.44, "Hg": 1.81}, "method": "Learned potentials made this structure. NEP89 quenched the two films, and PET-MAD relaxed them, and then, with every mass set to 25 u, melted the middle of the stack at 5000 K, held it at 3200 K for 4.5 ps, cooled it to 1400 K in 9 ps and then to 100 K, and relaxed it. r²SCAN at 500 eV (PAW, Γ point, dipole correction) then relaxed it for up to 12 steps, towards 0.12 eV/Å. Atoms tagged 0 stayed where the potentials put them, and those tagged 2 moved as one body. The undoped stacks' and crystalline oxides' values were calculated beforehand in the DFT code, with the same PAW files. A threshold shift is the vacuum step of a blank, which is the same stack with a layer of HfO₂, less this stack's.", "check_against_measurements": "This method missed its check: for six elements, differences between mean shifts were 0.32 V off, where 0.25 was allowed and predicting no change gives 0.44. That supports a large change's direction, and not its size. The other quantities are unchecked. Measured with Al alone, in other stacks: +40 mV for each 10¹⁴/cm² (Suarez-Segovia et al., IEEE Electron Device Letters), and +0.12 V for 0.56 nm of its oxide (Zheng et al., IEEE Transactions on Electron Devices, 2022). No measured shift was compared for Hg.", "limits": "There is no silicon channel, gate metal or fixed charge, and the layer was put at the interface by hand. The potentials have no explicit long-range electrostatics. PET-MAD's energies favour large dipoles more than r²SCAN's do, so it probably exaggerates differences between layers. The slab's free faces can set its gap. The melt's height is fixed by an assumed volume for each oxide, which the added thickness mostly repeats.", "note": "This is one small glass. Its step scatters from glass to glass by 0.6 to 1.2 V, depending on the layer, so only the mean of many is a prediction. A state's shares are as the DFT code divides it among the atoms, and another division would give other shares.", "zero_of_the_shifts": "The blank only adds HfO₂ to HfO₂, which should shift nothing, yet its vacuum step lies 0.26 ± 0.05 V from that of the stack with no layer, for an unknown cause. So the zero of these shifts is unsure by about that much, and those from the blank were mostly more negative than the measured ones.", "threshold_shift_of_all_cells_V": {"mean": -0.363, "standard_error": 0.088, "cells": 101, "mean_from_the_stack_with_no_layer": -0.082}, "r2SCAN": {"vacuum_step_hafnia_less_silica_eV": -1.383, "slab_gap_eV": 1.471, "highest_filled_state_shares": {"O": 0.94, "Si": 0.0, "Hf": 0.02, "Hg": 0.0, "Al": 0.04}, "lowest_empty_state_shares": {"O": 0.39, "Si": 0.02, "Hf": 0.03, "Hg": 0.57, "Al": 0.0}, "threshold_shift_V": 0.238, "largest_force_left_eV_per_angstrom": 0.422, "dopants": {"Al": {"effective_coordination_number": 4.18, "oxygen_bond_angstrom": 1.793, "share_of_its_oxygens_on_Si": 0.42, "share_of_its_oxygens_on_Hf": 0.58}, "Hg": {"effective_coordination_number": 2.72, "oxygen_bond_angstrom": 2.108, "share_of_its_oxygens_on_Si": 0.67, "share_of_its_oxygens_on_Hf": 0.5}}, "Si_O_Si_bridges": 42, "oxygens_on_one_Si": 12, "O_O_bonds": 0}, "structure_from_the_learned_potentials": {"cell_angstrom": [10.5, 10.5, 29.0], "elements": "O O O O O O O O O Si O O Si Si O Si Si Si O O O O O O O Si O O O O O Si O O O O O O O O O O Si Si Si O Si O O O Si O O O Si Si O O Si Si Si O Si O Si Si O O Si O Si Si O Hf O O Hf Hf Hf O O Hf Hf O O O O Hf O O O O Hf Hf Hf Hf Hf O O O O Hf Hf O O O Hf O Hf O O O Hf Hf O O Hf O O Hf O Hf O O O Hf Hf O O O O O O Hf O O O O O O O O O O O O O Hg O Al Hg Al O Al Al O O Al O O O Al O", "tags": "0110111011010100010100100010011100100001110011011111110100010000010011112111221212211112112211111122211222221222112122222212122111112212221211111111111111111111111", "positions_angstrom": [[2.528, 2.356, 8.014], [2.564, 7.372, 11.079], [10.053, 0.536, 10.732], [9.384, 2.866, 5.741], [1.496, 0.549, 12.5], [7.343, 4.614, 11.823], [7.844, 7.37, 15.551], [5.701, 1.542, 8.4], [3.934, 1.456, 10.229], [1.764, 8.281, 10.046], [9.777, 0.232, 6.011], [9.905, 5.129, 12.672], [1.121, 2.605, 8.788], [7.118, 3.174, 14.906], [4.651, 5.591, 5.472], [5.046, 5.304, 8.626], [5.757, 1.38, 6.787], [9.629, 9.635, 10.09], [10.267, 6.33, 7.827], [6.457, 2.722, 13.534], [6.161, 8.542, 8.129], [0.676, 4.146, 8.632], [6.253, 7.887, 10.99], [8.3, 8.687, 6.46], [2.06, 7.514, 8.612], [2.782, 2.344, 6.396], [4.669, 9.456, 9.842], [6.246, 7.569, 5.686], [6.214, 5.723, 7.594], [7.168, 9.825, 15.985], [0.169, 8.406, 10.343], [8.735, 5.442, 11.644], [2.756, 3.814, 5.708], [6.211, 10.37, 6.312], [4.74, 4.305, 12.601], [10.495, 1.789, 7.947], [9.468, 9.701, 8.466], [2.093, 6.323, 6.302], [4.251, 1.66, 6.174], [2.239, 9.854, 10.06], [1.297, 2.277, 10.344], [8.266, 9.35, 10.892], [6.706, 8.83, 6.632], [8.045, 3.649, 6.328], [3.663, 10.408, 10.643], [3.424, 2.036, 13.584], [3.29, 5.213, 6.29], [7.228, 8.844, 13.372], [10.398, 2.525, 12.565], [4.796, 6.674, 9.43], [2.898, 0.565, 13.347], [5.232, 3.941, 9.459], [6.161, 2.383, 11.068], [8.457, 6.996, 11.982], [1.117, 7.121, 7.341], [6.14, 3.583, 12.197], [1.428, 1.684, 5.747], [7.371, 4.934, 5.5], [9.78, 4.975, 8.593], [0.55, 1.482, 11.573], [6.162, 5.963, 5.989], [6.855, 2.518, 6.351], [9.676, 9.382, 6.895], [8.59, 4.231, 7.768], [10.389, 1.69, 6.315], [5.51, 8.125, 9.579], [3.717, 4.89, 7.82], [0.492, 8.458, 6.65], [7.536, 8.293, 11.871], [9.204, 5.277, 10.069], [5.23, 2.324, 9.754], [6.873, 8.528, 14.959], [3.652, 9.101, 23.528], [1.835, 2.693, 19.023], [0.006, 5.468, 19.885], [2.366, 9.346, 17.123], [1.902, 2.7, 23.098], [1.903, 7.949, 23.096], [8.789, 4.218, 19.123], [7.154, 6.66, 23.465], [2.753, 6.46, 17.357], [3.652, 5.285, 21.998], [5.403, 7.948, 23.097], [8.761, 6.187, 18.063], [8.236, 2.011, 15.178], [3.835, 10.23, 12.261], [2.826, 6.821, 14.969], [0.156, 0.036, 21.997], [7.038, 7.799, 19.574], [0.479, 1.303, 15.816], [0.15, 3.851, 23.522], [5.401, 9.416, 21.708], [2.083, 9.674, 19.159], [6.824, 9.257, 18.194], [5.486, 6.376, 19.207], [8.918, 5.7, 16.068], [5.546, 1.648, 19.4], [10.433, 3.913, 15.237], [0.153, 6.662, 23.464], [3.654, 1.411, 23.47], [1.903, 4.165, 21.706], [3.726, 7.996, 16.36], [1.799, 5.157, 15.893], [8.905, 9.42, 21.704], [1.905, 1.438, 21.516], [8.906, 6.69, 21.51], [8.902, 2.698, 23.091], [0.154, 9.103, 23.522], [9.007, 0.921, 19.317], [7.15, 3.849, 23.518], [5.399, 1.437, 21.51], [7.154, 1.41, 23.461], [9.15, 7.485, 19.472], [1.99, 6.451, 19.24], [5.402, 6.688, 21.513], [5.956, 0.595, 17.741], [5.401, 2.699, 23.092], [8.902, 4.168, 21.703], [8.908, 1.44, 21.508], [0.152, 5.284, 21.996], [1.905, 6.687, 21.513], [7.153, 0.033, 21.996], [8.719, 1.241, 17.415], [3.653, 3.852, 23.524], [0.278, 0.068, 19.915], [7.152, 5.285, 21.996], [3.653, 0.034, 22.002], [8.986, 3.85, 17.205], [3.744, 4.05, 15.642], [4.208, 2.835, 18.474], [3.678, 5.439, 19.909], [3.723, 0.287, 19.885], [1.906, 9.413, 21.704], [8.904, 7.952, 23.093], [8.821, 9.278, 18.517], [3.652, 6.66, 23.468], [0.153, 1.41, 23.468], [5.4, 4.166, 21.702], [3.176, 8.046, 19.493], [7.153, 9.101, 23.521], [10.29, 2.679, 19.368], [1.955, 1.105, 17.964], [7.158, 5.251, 19.94], [0.252, 6.392, 15.913], [5.271, 8.269, 15.093], [2.741, 10.329, 14.795], [0.62, 8.014, 19.241], [2.631, 7.154, 13.018], [7.412, 2.602, 19.395], [3.605, 3.719, 13.839], [0.027, 8.596, 14.008], [0.311, 3.918, 13.489], [6.141, 2.697, 16.192], [1.82, 0.361, 16.243], [9.717, 2.445, 16.157], [5.252, 7.971, 17.779], [1.983, 4.488, 13.809], [7.206, 1.092, 16.447], [1.655, 4.163, 17.805], [5.562, 5.17, 17.696], [7.084, 0.086, 19.894], [4.838, 3.749, 17.006], [7.581, 4.678, 14.938]]}, "structure_after_r2SCAN": {"cell_angstrom": [10.5, 10.5, 29.0], "elements": "O O O O O O O O O Si O O Si Si O Si Si Si O O O O O O O Si O O O O O Si O O O O O O O O O O Si Si Si O Si O O O Si O O O Si Si O O Si Si Si O Si O Si Si O O Si O Si Si O Hf O O Hf Hf Hf O O Hf Hf O O O O Hf O O O O Hf Hf Hf Hf Hf O O O O Hf Hf O O O Hf O Hf O O O Hf Hf O O Hf O O Hf O Hf O O O Hf Hf O O O O O O Hf O O O O O O O O O O O O O Hg O Al Hg Al O Al Al O O Al O O O Al O", "tags": "0110111011010100010100100010011100100001110011011111110100010000010011112111221212211112112211111122211222221222112122222212122111112212221211111111111111111111111", "positions_angstrom": [[2.528, 2.356, 8.014], [2.586, 7.338, 11.109], [10.073, 0.553, 10.695], [9.384, 2.866, 5.741], [1.56, 0.463, 12.425], [7.531, 4.584, 11.879], [8.271, 7.078, 15.166], [5.701, 1.542, 8.4], [4.069, 1.44, 10.309], [1.866, 8.28, 10.041], [9.777, 0.232, 6.011], [10.13, 5.066, 12.658], [1.121, 2.605, 8.788], [7.378, 2.87, 14.786], [4.651, 5.591, 5.472], [5.046, 5.304, 8.626], [5.757, 1.38, 6.787], [9.701, 9.645, 10.053], [10.267, 6.33, 7.827], [6.699, 2.536, 13.393], [6.161, 8.542, 8.129], [0.676, 4.146, 8.632], [6.556, 7.542, 10.835], [8.3, 8.687, 6.46], [2.06, 7.514, 8.612], [2.782, 2.344, 6.396], [4.966, 9.398, 10.06], [6.246, 7.569, 5.686], [6.214, 5.723, 7.594], [7.552, 9.486, 15.858], [0.282, 8.477, 10.386], [8.905, 5.364, 11.649], [2.756, 3.814, 5.708], [6.211, 10.37, 6.312], [4.95, 4.162, 12.522], [10.495, 1.789, 7.947], [9.468, 9.701, 8.466], [2.093, 6.323, 6.302], [4.251, 1.66, 6.174], [2.461, 9.804, 9.967], [1.362, 2.259, 10.335], [8.349, 9.297, 10.851], [6.706, 8.83, 6.632], [8.045, 3.649, 6.328], [3.838, 10.367, 10.636], [3.539, 1.878, 13.525], [3.29, 5.213, 6.29], [7.347, 8.745, 13.259], [10.454, 2.458, 12.532], [4.755, 6.678, 9.423], [2.965, 0.429, 13.274], [5.247, 3.953, 9.481], [6.397, 2.378, 10.931], [8.752, 6.981, 12.088], [1.117, 7.121, 7.341], [6.358, 3.478, 12.127], [1.428, 1.684, 5.747], [7.371, 4.934, 5.5], [9.78, 4.975, 8.593], [0.624, 1.428, 11.529], [6.162, 5.963, 5.989], [6.855, 2.518, 6.351], [9.676, 9.382, 6.895], [8.59, 4.231, 7.768], [10.389, 1.69, 6.315], [5.629, 8.036, 9.57], [3.717, 4.89, 7.82], [0.492, 8.458, 6.65], [7.672, 8.205, 11.78], [9.268, 5.304, 10.084], [5.311, 2.337, 9.741], [7.157, 8.251, 14.832], [4.18, 8.772, 23.34], [2.298, 2.4, 18.854], [0.538, 5.125, 19.695], [2.769, 9.053, 16.962], [2.431, 2.372, 22.91], [2.432, 7.62, 22.907], [9.252, 3.865, 19.01], [7.683, 6.331, 23.276], [3.043, 6.122, 17.197], [4.18, 4.956, 21.809], [5.931, 7.62, 22.908], [9.309, 5.872, 17.861], [8.503, 1.707, 15.01], [3.916, 10.107, 12.234], [3.261, 6.577, 14.876], [0.685, -0.293, 21.809], [7.574, 7.478, 19.417], [0.805, 1.049, 15.748], [0.679, 3.522, 23.333], [5.93, 9.087, 21.52], [2.571, 9.386, 19.018], [7.327, 8.954, 18.08], [5.999, 6.06, 19.064], [9.258, 5.247, 15.952], [5.993, 1.338, 19.241], [10.662, 3.684, 15.171], [0.682, 6.333, 23.276], [4.182, 1.082, 23.282], [2.432, 3.836, 21.518], [4.143, 7.66, 16.417], [2.194, 4.906, 15.773], [9.434, 9.091, 21.516], [2.433, 1.109, 21.328], [9.434, 6.362, 21.322], [9.431, 2.37, 22.902], [0.682, 8.774, 23.334], [9.495, 0.594, 19.139], [7.678, 3.52, 23.329], [5.928, 1.108, 21.322], [7.682, 1.081, 23.273], [9.656, 7.173, 19.312], [2.45, 6.136, 19.165], [5.931, 6.359, 21.324], [6.327, 0.254, 17.596], [5.93, 2.37, 22.903], [9.431, 3.839, 21.515], [9.437, 1.111, 21.32], [0.681, 4.956, 21.808], [2.434, 6.358, 21.324], [7.682, -0.296, 21.807], [9.047, 0.904, 17.238], [4.181, 3.523, 23.335], [0.778, -0.235, 19.724], [7.68, 4.956, 21.807], [4.181, -0.295, 21.813], [9.257, 3.481, 17.076], [4.044, 3.839, 15.51], [4.602, 2.538, 18.338], [4.178, 5.133, 19.715], [4.241, -0.036, 19.695], [2.434, 9.084, 21.516], [9.433, 7.623, 22.904], [9.326, 8.953, 18.329], [4.181, 6.331, 23.279], [0.682, 1.081, 23.279], [5.929, 3.837, 21.513], [3.692, 7.732, 19.165], [7.682, 8.772, 23.333], [10.748, 2.339, 19.146], [2.427, 0.803, 17.81], [7.668, 4.946, 19.739], [0.527, 6.192, 15.389], [5.597, 7.918, 15.024], [2.871, 10.091, 14.64], [1.12, 7.712, 19.136], [2.985, 7.123, 13.002], [7.89, 2.28, 19.261], [3.834, 3.533, 13.719], [-0.26, 7.281, 13.757], [0.545, 3.775, 13.433], [6.409, 2.372, 16.049], [2.145, 0.09, 16.154], [9.974, 2.084, 16.054], [5.797, 7.632, 17.643], [2.219, 4.31, 13.694], [7.516, 0.763, 16.311], [2.053, 3.818, 17.575], [5.963, 4.874, 17.51], [7.577, -0.221, 19.703], [5.167, 3.473, 16.877], [7.842, 4.382, 14.871]]}, "run_times": ["melt and quench of 2 cells with the learned potential PET-MAD, 64 runs (163 atoms): 2,232 to 5,127 s each on 4 vCPUs (AMD EPYC, Intel Xeon).", "r²SCAN relaxation, 123 runs (163 atoms): 96 to 1,731 s each on 16 vCPUs (AMD EPYC, Intel Xeon).", "HSE06 single point, 3 runs (163 atoms): 412 to 767 s each on 16 vCPUs (AMD EPYC, Intel Xeon)."]}